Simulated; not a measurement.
{"formula": "CeIr2Sn2", "space_group": "P4/nmm", "property": "orbital make-up of the electronic states", "method": {"name": "r²SCAN, with Löwdin's projections of the states", "program": "our DFT code", "known_error": "In our tests on 61 crystals, our DFT code and VASP agreed within 0.05 eV on a centre and 1 point on a share nine times in ten, but another choice of orbitals often changes a share by 10 to 60% of itself, and typically moves a centre by 0.1 eV, or by 0.3 for an early metal's d and 0.7 for a metal's p."}, "notes": ["Our DFT code projects the states on free atoms' orbitals, made orthogonal by Löwdin's method, and our own script averages over energy, so counts and shares are approximate.", "A shell's centre is the mean energy of the middle 80% of its filled states, over all its element's atoms, and its marks are the means around their 10% and 90% points. Its count includes its share of the bonds, so a formally empty shell has one too.", "Energies are from the Fermi level, and states are counted down to −12 eV, or −17 for Ce 5d, Sn 5s and Sn 5p. A shell may have gaps between its marks, so its centre is a mean and needn't be a level. Weight in a distant band can pull a mark far out, and the centre too.", "Densities of states are of both spins, and are converged to about 5%, except beside narrow peaks and in dips. Those at the Fermi level are averaged over about 0.1 eV, so beside a steep edge they take in its tail.", "The rest of the states lies in shells that aren't named, such as most elements' outer s, or in no orbital, as between the atoms. Most metals' empty p shells aren't projected on, so their neighbours' counts and shares take in part of that weight.", "The d shell of Ce is wide enough to take in part of the neighbours' states, so its weight in the filled states and at the Fermi level can be too high.", "These states are calculated without spin–orbit coupling, which would split Ce 4f, Ir 5d and Sn 5p.", "The remaining notes are on the crystal's structure and ground state.", "r²SCAN leaves the 4f electron of trivalent Ce at the Fermi level, which can make an insulator a metal. A partly filled 4f shell has several states in r²SCAN, and a calculation can end in one that is up to 0.1 eV per atom above the lowest.", "r²SCAN can give a metal moments that are too large, or that the real one lacks, and can choose the wrong order."], "caution": "The crystal's structure or ground state is in some doubt; see the notes after the results.", "structure": {"origin_choice": 2, "cell": {"a": 4.457, "c": 10.874}, "sites": [["Ce", "2c", 0.25, 0.25, 0.2494], ["Ir", "2a", 0.75, 0.25, 0], ["Ir", "2c", 0.25, 0.25, 0.6335], ["Sn", "2b", 0.75, 0.25, 0.5], ["Sn", "2c", 0.25, 0.25, 0.8701]], "relaxed_in": "r²SCAN", "starting_structure": "a calculated one from the Materials Project"}, "values": {"filled_shells": {"Ce 5d": {"electrons_per_atom": 2.0, "centre_eV": -2.49, "lower_mark_eV": -7.0, "upper_mark_eV": -0.3}, "Ce 4f": {"electrons_per_atom": 1.2, "centre_eV": -0.4, "lower_mark_eV": -1.7, "upper_mark_eV": -0.2}, "Ir 5d": {"electrons_per_atom": 8.2, "centre_eV": -2.62, "lower_mark_eV": -4.5, "upper_mark_eV": -1.2}, "Sn 5s": {"electrons_per_atom": 1.3, "centre_eV": -8.13, "lower_mark_eV": -9.9, "upper_mark_eV": -3.3}, "Sn 5p": {"electrons_per_atom": 2.6, "centre_eV": -3.54, "lower_mark_eV": -6.3, "upper_mark_eV": -0.7}}, "states_at_the_fermi_level_per_eV_per_atom": 0.53, "mean_states_per_eV_per_atom_in_ranges_from_the_fermi_level": {"−1.5 to 0 eV": 0.72, "−0.3 to 0 eV": 0.9, "0 to 0.3 eV": 0.46, "0 to 1.5 eV": 1.3}, "shares_at_the_fermi_level_percent": {"Ir 5d": 28, "Sn 5p": 23, "Ce 5d": 21, "Ce 4f": 19, "Sn 5s": 3, "the rest": 6}, "states_at_the_fermi_level_per_eV_per_atom_of_its_element": {"Ce 5d": 0.56, "Ce 4f": 0.51, "Ir 5d": 0.37, "Sn 5s": 0.033, "Sn 5p": 0.3}}, "ground_state": {"method": "r²SCAN", "program": "our DFT code", "energy_above_hull_meV_per_atom": 29, "magnetic_order": "antiferromagnetic", "kind_of_order_is_decided_in_this_method": false}, "notes_on_the_results": {"notes": ["Within 1.5 eV of the Fermi level the density of states, per eV and atom and averaged over about 0.1 eV, is highest (4.33) at the upper end of that range. Within 1.5 eV of the Fermi level it is lowest (0.44) at +0.20 eV.", "The remaining notes are on the crystal's structure and ground state.", "The magnetic order is undecided, since the lowest states are too close to rank with confidence."]}, "run_times": {"this_property": ["Our DFT code, r²SCAN single point with density of states (40 atoms, 72 k-points, 396-point k-mesh for the density of states, spin-polarised): 19 min on 16 vCPUs (AMD EPYC)."]}}